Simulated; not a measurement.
{"subject": "A step of wet etching: the Ge–Ge bond of GeH(GeH₃)₂–GeH₃, attacked in water by H₂O₂ with HF, as an oxidant, with 3 further water molecules", "context": "The cluster is a free molecule that stands for one site of germanium, with no lattice to hold it. The etchant is met in mixtures of HF and H₂O₂. Clusters and etchants are crossed systematically, so this needn't be a workable etch, and one step's rate isn't a film's etch rate.", "cluster_smiles": "[GeH3][GeH:1]([GeH3])[GeH3:2]", "etchant_smiles": "[OH:3][OH:4].F", "numbered_atoms": "1 is the centre, 2 leaves it, and 3 or an atom like it attacks, and parts from 4. Protons on N, O, S and halogens are free to move, so the names are of the starting forms.", "total_charge": 0, "method": {"search": "A learned potential (OrbMol-v2), with a correction for the solvent that we fitted to DFT, searched at random for the complexes, intermediates and saddles, with protons passing directly or by way of the other molecules. It kept only paths on which the named etchant breaks the named bond, though a water may bind the centre too, and which leave the cluster's other bonds whole. So an attack by another of the molecules, on another bond or on a capping group may be faster. Most of that search ran on a quicker network that we taught to copy the potential, which then refined the lowest. A further search sought only a 1,2-shift, in which the oxidant's O binds one end of the bond, and the other end moves on to it as the oxidant splits. All structures are closed shells, so no path by way of radicals, or of the solid's own electrons and holes, was searched.", "structures_and_vibrations": "B3LYP-D4 in PySCF, in a C-PCM continuum of water with SMD's radii (but at least 2 Å for metals), then converged the lowest candidates, followed each saddle downhill to both its ends by relaxations in short steps, and gave the vibrations, by differences of its forces. Its basis is def2-SVP on H to F, and def2-TZVP on heavier atoms without the main groups' f functions, with diffuse functions on N, chalcogens and halogens. Every structure, vibration and energy here is from DFT or beyond. ", "energies": "Final energies are single points by PySCF, in the def2-TZVPD basis with density fitting, in SMD's continuum of water at 25 °C, with SMD18's radii for Br and I and at least 2 Å for each metal. Elements past Kr have def2's scalar-relativistic core potentials, and there is no other relativity, no spin–orbit coupling and no counterpoise correction. The second continuum is C-PCM, with 1.2 times the van der Waals radii (1.32 Å for H, and at least 2.4 Å for metals) and no surface tensions. The values in a vacuum are on the same structures. There most ions with two or more negative charges don't bind their last electrons, which only the basis holds in. CCSD(T) is a composite estimate of its basis limit in a vacuum, with ωB97M-V's solvation energy added: Hartree–Fock in quadruple zeta, MP2's correlation extrapolated from triple and quadruple zeta (both by PySCF), and Psi4's DLPNO-CCSD(T) less its local MP2 in triple zeta, with its normal cut-offs, but for a tight one on pairs and looser ones on triples. The bases are jun-cc-pV(n+d)Z for H, B to F and Al to Cl, cc-pwCVnZ for the d block, and aug-cc-pwCVnZ less its highest diffuse shell for the heavier p block, with core potentials from Cu on. The d block's outer cores and the heavier p block's d shells are correlated, and other cores are frozen. On 14 small reactions of ours, the local approximation was 0.014 eV (0.6% of their mean size) from canonical CCSD(T) on average, and at most 0.04 eV (3%), and bound every complex a little too weakly. ωB97M-V was repeated in def2-QZVPPD, as a check of the basis. Psi4 repeated ωB97M-V as a second code, with PCMSolver's IEF-PCM on the same spheres, in the median of five tilings. It began from PySCF's orbitals in a small basis, and took from PySCF SMD's surface tensions and any core potentials' integrals.", "charges_and_bond_orders": "Charges, Wiberg's bond orders (both in intrinsic atomic orbitals) and frontier levels are ωB97M-V's in SMD. Atoms are numbered by their lines in that point's own structure, and angles are in degrees.", "free_energies": "A free energy adds to each method's energy the zero-point and thermal terms of a rigid rotor and harmonic oscillator, with Grimme's free-rotor entropy for soft modes, at 1 mol/L. Each state is the lowest arrangement that was found for it, with no symmetry number or entropy of conformers, so values are for one bond. Changes of conformer and of hydrogen bonds, the moves of protons away from an intermediate's centre or within the reactants' and products' complexes, and a metal's uptake of water are all taken to be fast.", "barriers_and_rates": "The barrier is the largest rise in free energy along the path, from the separate reactants, their complex, or any intermediate that is reached before that rise's top. B3LYP-D4, with estimated thermal terms, judges which minima off the path are so reached. But where such a minimum seemed deep enough to raise the barrier, and its way in lay within about 30 kJ/mol of that top, ωB97M-V at 25 °C settles it for all methods. Every method's barrier is along the path that is lowest by ωB97M-V, which needn't be its own lowest. Rates are Eyring's, with no tunnelling or recrossing. The continuum is that of pure water at 25 °C at every temperature, which is a rough stand-in for a hot or concentrated bath, and its own entropy is counted in the energy. Bringing molecules together costs a gas's entropy here, so a barrier from the separate reactants probably grows too fast with temperature, by roughly 15 kJ/mol in 100 K, and these rates give no reliable activation energy."}, "known_errors": "These calculations missed their check against measurements, in every method. On 31 measured rates of molecules in water, ωB97M-V's barriers are 13 kJ/mol (17%) off on average, which is over a hundredfold in rate. It orders 49 of 53 clearly different pairs of molecules' rates rightly, but its differences are about as far off as the measured ones are large. Against 19 etch rates of Si, Ge and their compounds, each taken as one site's barrier, it's 27 kJ/mol (30%) off, and orders only 16 of 21 clear pairs rightly, so it doesn't predict selectivities. Its 22 activation energies are 30 kJ/mol (51%) too low on average. No molecule tested an oxidation, fluoride's attack on Si, or any bond of Si or Ge but Si–O, and nothing tested HfO₂, ZrO₂, a low-k film or any III–V compound but AlN. For bonds of Ge, ωB97M-V rightly makes SiGe slower than Si in TMAH, but with a barrier 40 kJ/mol (46%) too high. That of Ge in H₂O₂ is 57 (83%) too high, which wrongly makes it slower than Si there, though it really etches far faster. In our oxidations by peroxides, ωB97M-V is on average 14 kJ/mol (about 12% of the barrier) above CCSD(T) at 100 highest saddles whose O–O is over 1.7 Å, by up to 49, but on average level with it at 292 shorter ones. So a barrier with a long O–O is probably too high, and its choice between two mechanisms with unlike O–O lengths is unreliable. The products' complex is the lowest oxidised form that was found, which may lie further steps beyond the last saddle. In our own tests, three new searches in place of the one, with an earlier and less thorough way of following them up, moved 102 barriers by 4 kJ/mol (6%) on average, 13 of them by over 10, and by at most 26. Converging and vibrating the structures again in a triple-zeta basis on every atom moved 21 smaller cases' barriers by 1.2 kJ/mol (1.4%) on average, and by at most 4. The forces leave out the grid's response. Adding it, on a finer grid, moved 34 structures' free energies by 0.3 kJ/mol on average (0.4% of a typical barrier), and by at most 3.", "separate_reactants": {"about": "The zero of every level is the cluster alone at 1 mol/L, and the etchant together with its waters at 1 mol/L, each in the continuum. That leaves out the coming together of HF and H₂O₂ from a dilute bath, whose free energy is +10 kJ/mol by ωB97M-V at 1 mol/L, from three waters round each.", "cluster": {"centre": "Ge2", "centre's_charge": 0.02, "centre's_neighbours": [{"atoms": "Ge2–Ge4", "group": "GeH₃, which leaves", "length_ang": 2.438, "bond_order": 0.99, "charge": 0.28}, {"atoms": "Ge2–Ge1", "group": "GeH₃", "length_ang": 2.437, "bond_order": 0.99, "charge": 0.28, "angle_from_the_leaving_atom": 110}, {"atoms": "Ge2–Ge3", "group": "GeH₃", "length_ang": 2.438, "bond_order": 0.99, "charge": 0.28, "angle_from_the_leaving_atom": 110}, {"atoms": "Ge2–H8", "group": "H", "length_ang": 1.548, "bond_order": 0.96, "charge": -0.07, "angle_from_the_leaving_atom": 109}], "highest_filled_eV": -9.278, "lowest_empty_eV": 1.232}, "etchant_with_its_waters": {"molecules": "H₂O₂ + HF + 3 H₂O", "highest_filled_eV": -10.851}}, "mechanism": "oxidation in one step", "lowest_path_found": [{"point": "the reactants' complex", "molecules": "Ge₄H₁₀ + H₂O₂ + HF + 3 H₂O", "free_energy_at_25_C_kJ_per_mol": {"ωB97M-V": 20.2, "PBE0-D3(BJ)": 19.5, "r²SCAN-D4": 22.4, "LC-ωPBE-D3(BJ)": 16.6, "ωB97M-V in C-PCM": 39.6}, "energy_without_thermal_terms_by_ωB97M-V_kJ_per_mol": -29.3, "centre": "Ge2", "centre's_charge": 0.01, "centre's_neighbours": [{"atoms": "Ge2–Ge4", "group": "GeH₃, which leaves", "length_ang": 2.438, "bond_order": 0.99, "charge": 0.28}, {"atoms": "Ge2–Ge1", "group": "GeH₃", "length_ang": 2.436, "bond_order": 0.99, "charge": 0.29, "angle_from_the_leaving_atom": 110}, {"atoms": "Ge2–Ge3", "group": "GeH₃", "length_ang": 2.437, "bond_order": 0.99, "charge": 0.28, "angle_from_the_leaving_atom": 109}, {"atoms": "Ge2–H14", "group": "H", "length_ang": 1.541, "bond_order": 0.96, "charge": -0.07, "angle_from_the_leaving_atom": 110}]}, {"point": "saddle 1", "what": "Between the two ends of its descents, Ge2–O6 forms, Ge4–O6 forms, Ge2–Ge4 breaks, O5–O6 breaks and H23 moves from F7 to O5.", "unstable_mode_per_cm": "702i", "that_mode_mostly_changes": ["O5–H23", "F7–H23", "O5–O6"], "free_energy_at_25_C_kJ_per_mol": {"ωB97M-V": 160.5, "PBE0-D3(BJ)": 137.0, "r²SCAN-D4": 96.7, "LC-ωPBE-D3(BJ)": 185.6, "ωB97M-V in C-PCM": 164.6}, "energy_without_thermal_terms_by_ωB97M-V_kJ_per_mol": 121.1, "centre": "Ge2", "centre's_charge": 0.12, "centre's_neighbours": [{"atoms": "Ge2–Ge4", "group": "GeH₃(O), which leaves", "length_ang": 2.599, "bond_order": 0.7, "charge": 0.38}, {"atoms": "Ge2–Ge1", "group": "GeH₃", "length_ang": 2.466, "bond_order": 0.92, "charge": 0.27, "angle_from_the_leaving_atom": 96}, {"atoms": "Ge2–Ge3", "group": "GeH₃", "length_ang": 2.434, "bond_order": 0.98, "charge": 0.29, "angle_from_the_leaving_atom": 109}, {"atoms": "Ge2–O6", "group": "OH(Ge)(O)", "length_ang": 2.418, "bond_order": 0.23, "charge": -0.41, "hydrogen_bonds_accepted": 0, "angle_from_the_leaving_atom": 57}, {"atoms": "Ge2–H14", "group": "H", "length_ang": 1.541, "bond_order": 0.96, "charge": -0.06, "angle_from_the_leaving_atom": 120}], "other_changing_bonds": [{"atoms": "Ge4–O6", "length_ang": 2.397, "bond_order": 0.23}, {"atoms": "O5–O6", "length_ang": 1.762, "bond_order": 0.66}, {"atoms": "O5–H23", "length_ang": 1.199, "bond_order": 0.43}, {"atoms": "F7–H23", "length_ang": 1.152, "bond_order": 0.4}]}, {"point": "the products' complex", "molecules": "Ge₄H₁₀O + HF + 4 H₂O", "free_energy_at_25_C_kJ_per_mol": {"ωB97M-V": -328.1, "PBE0-D3(BJ)": -315.5, "r²SCAN-D4": -324.7, "LC-ωPBE-D3(BJ)": -328.4, "ωB97M-V in C-PCM": -309.5}, "energy_without_thermal_terms_by_ωB97M-V_kJ_per_mol": -385.3, "centre": "Ge2", "centre's_charge": 0.54, "centre's_neighbours": [{"atoms": "Ge2–Ge4", "group": "GeH₃(O), which leaves", "length_ang": 3.228, "bond_order": 0, "charge": 0.8}, {"atoms": "Ge2–Ge1", "group": "GeH₃", "length_ang": 2.443, "bond_order": 0.96, "charge": 0.26}, {"atoms": "Ge2–Ge3", "group": "GeH₃", "length_ang": 2.441, "bond_order": 0.97, "charge": 0.28}, {"atoms": "Ge2–O6", "group": "O(Ge)", "length_ang": 1.85, "bond_order": 0.7, "charge": -0.88, "hydrogen_bonds_accepted": 2}, {"atoms": "Ge2–H14", "group": "H", "length_ang": 1.549, "bond_order": 0.94, "charge": -0.09}]}], "barrier": {"at_25_C_kJ_per_mol": {"ωB97M-V": 160.5, "PBE0-D3(BJ)": 137.0, "r²SCAN-D4": 96.7, "LC-ωPBE-D3(BJ)": 185.6, "ωB97M-V in C-PCM": 164.6}, "range_over_the_methods_kJ_per_mol": 88.9, "that_range_as_percent_of_ωB97M-V's_barrier": 55, "by_ωB97M-V_it_runs": "from the separate reactants to saddle 1", "its_parts_by_ωB97M-V_kJ_per_mol": {"energy_in_a_vacuum": 115.1, "the_continuum": 5.9, "zero_point_energy": -10.1, "thermal_enthalpy": 4.6, "minus_T_times_entropy": 45.0}, "the_same_rise_by_the_structures'_B3LYP-D4_kJ_per_mol": 126.4, "the_same_rise_in_repeats_kJ_per_mol": {"ωB97M-V/def2-QZVPPD": 164.5, "ωB97M-V by Psi4": 160.6}}, "rates": [{"celsius": 25, "barrier_by_ωB97M-V_kJ_per_mol": 160.5, "log10_of_the_rate_per_second_with_1_mol_per_L_of_etchant_with_its_parts_together": {"ωB97M-V": -15.3, "PBE0-D3(BJ)": -11.2, "r²SCAN-D4": -4.1, "LC-ωPBE-D3(BJ)": -19.7, "ωB97M-V in C-PCM": -16.0}}, {"celsius": 80, "barrier_by_ωB97M-V_kJ_per_mol": 169.5, "log10_of_the_rate_per_second_with_1_mol_per_L_of_etchant_with_its_parts_together": {"ωB97M-V": -12.2, "PBE0-D3(BJ)": -8.7, "r²SCAN-D4": -2.8, "LC-ωPBE-D3(BJ)": -15.9, "ωB97M-V in C-PCM": -12.8}}], "net_reaction": {"about": "That bond's reaction with the neutral reagent, between separate molecules in the continuum with no explicit water, each at 1 mol/L but for water, which is pure. The path's own products may differ from these, as by taking up water. Against eight measured equilibria, ωB97M-V's net reactions are 28 kJ/mol (109%) too favourable for the four in which HF replaces a borate's OH, and 6 (47%) off on average for the rest.", "smiles": "OO + [GeH3][GeH]([GeH3])[GeH3] >> O + [GeH3][O][GeH]([GeH3])[GeH3]", "free_energy_at_25_C_kJ_per_mol": {"ωB97M-V": -335.4, "PBE0-D3(BJ)": -319.1, "r²SCAN-D4": -328.9, "LC-ωPBE-D3(BJ)": -333.2, "CCSD(T)": -340.9, "ωB97M-V in C-PCM": -328.4}, "energy_without_thermal_terms_by_ωB97M-V_kJ_per_mol": -348.7}, "starts_in_the_search": 17153, "doubts": ["Some of these results are doubtful; see the notes after them."], "series": ["Ge–GeH₃, with H or GeH₃ on the centre, in which what changes is the number of GeH₃ groups on the centre", "GeH–GeH₃, with SiH₃ or GeH₃ on the centre, in which what changes is the number of GeH₃ groups on the centre", "MH with three M′H₃ groups, one of which leaves, in which what changes is the elements M and M′", "GeH(GeH₃)₂–GeH₃ with each etchant"], "structures_ang": {"the separate cluster": ["Ge -1.952 -0.707 1.010", "Ge -0.328 0.468 -0.377", "Ge 1.312 1.591 1.034", "Ge 0.790 -1.099 -1.873", "H -2.678 0.264 1.966", "H -1.239 -1.776 1.866", "H -3.017 -1.417 0.147", "H -1.069 1.530 -1.226", "H 0.633 2.601 1.985", "H 2.067 0.556 1.895", "H 2.350 2.356 0.183", "H 1.827 -0.380 -2.762", "H 1.528 -2.177 -1.052", "H -0.224 -1.810 -2.795"], "the reactants' complex": ["Ge 0.944 -3.145 -0.937", "Ge 0.621 -0.731 -0.912", "Ge 0.113 0.124 -3.137", "Ge 2.627 0.369 -0.072", "O -1.016 0.712 2.671", "O -0.115 1.807 2.424", "F -2.837 1.640 -1.002", "O 0.628 -1.411 2.748", "O -3.173 0.444 1.064", "O -0.484 2.740 -0.082", "H 2.222 -3.518 -1.718", "H -0.250 -3.869 -1.597", "H 1.091 -3.686 0.503", "H -0.571 -0.416 0.014", "H -1.223 -0.442 -3.666", "H 1.226 -0.266 -4.133", "H 0.008 1.665 -3.121", "H 2.473 1.905 -0.078", "H 3.834 0.009 -0.966", "H 2.967 -0.069 1.371", "H -0.415 -0.086 2.650", "H -0.292 2.057 1.473", "H -3.005 1.133 -0.129", "H 0.427 -2.069 2.063", "H 1.520 -1.099 2.520", "H -3.922 0.798 1.571", "H -2.371 0.568 1.641", "H 0.255 2.460 -0.644", "H -1.282 2.375 -0.518"], "saddle 1": ["Ge 3.453 -0.886 1.623", "Ge 1.347 -0.092 0.615", "Ge 1.767 1.517 -1.163", "Ge 0.675 -2.377 -0.424", "O -2.290 0.189 -1.063", "O -0.812 -0.498 -0.394", "F -2.351 2.276 0.016", "O -2.066 -1.040 1.856", "O -2.353 1.569 2.576", "O -1.180 0.365 -3.511", "H 3.182 -2.018 2.636", "H 4.155 0.282 2.353", "H 4.390 -1.423 0.522", "H 0.513 0.502 1.766", "H 0.618 2.539 -1.263", "H 1.871 0.764 -2.507", "H 3.091 2.273 -0.928", "H 0.672 -2.263 -1.956", "H 1.960 -3.138 0.006", "H -0.523 -3.177 0.108", "H -1.915 0.297 -1.981", "H -1.296 -0.749 0.467", "H -2.302 1.264 -0.532", "H -2.218 -0.122 2.202", "H -2.950 -1.408 1.704", "H -1.527 1.869 2.985", "H -2.325 1.919 1.651", "H -1.369 1.196 -3.974", "H -0.217 0.368 -3.389"], "the products' complex": ["Ge -1.945 1.445 -2.083", "Ge 0.367 1.509 -1.296", "Ge 0.762 2.848 0.706", "Ge 1.795 -1.286 -2.050", "O -2.173 0.299 1.800", "O 0.844 -0.233 -0.894", "F 0.157 0.222 3.229", "O 1.502 -0.908 1.625", "O 0.169 -3.258 1.443", "O -1.426 -1.633 -0.061", "H -2.170 0.210 -2.977", "H -2.239 2.717 -2.905", "H -2.925 1.392 -0.897", "H 1.334 1.904 -2.439", "H -0.479 2.840 1.616", "H 1.044 4.301 0.273", "H 1.977 2.312 1.486", "H 3.180 -0.640 -2.217", "H 1.851 -2.650 -1.352", "H 1.015 -1.322 -3.374", "H -2.134 1.110 1.268", "H 0.769 -0.266 2.512", "H -1.367 0.334 2.361", "H 1.140 -1.835 1.610", "H 1.292 -0.561 0.714", "H -0.487 -2.782 0.869", "H 0.578 -3.921 0.866", "H -0.655 -1.151 -0.439", "H -1.774 -0.998 0.608"]}, "notes_on_the_results": {"doubts": ["The structures' own method gives a barrier 34 kJ/mol lower, so ωB97M-V's own saddle may lie elsewhere."]}, "run_times": ["search by a learned potential (OrbMol-v2) plus a model of solvation, 4 runs (29 atoms): 327 to 689 s each on 32 vCPUs (AMD EPYC, Intel Xeon).", "convergence of saddles, with the descents to their ends, by B3LYP-D4 in C-PCM water, in PySCF, 2 runs (29 atoms): 1,375 to 1,792 s each on 16 vCPUs (AMD EPYC, Intel Xeon).", "relaxation of the lowest candidates by B3LYP-D4 in C-PCM water, in PySCF, 2 runs (29 atoms): 668 to 672 s each on 16 vCPUs (AMD EPYC, Intel Xeon).", "vibrations by B3LYP-D4 in C-PCM water, in PySCF, 3 runs (29 atoms): 906 to 1,453 s each on 32 vCPUs (AMD EPYC, Intel Xeon).", "def2-TZVPD single points in PySCF, in four functionals in SMD water, and in ωB97M-V also in C-PCM and a vacuum, 4 runs (29 atoms): 676 to 1,142 s each on 8 vCPUs (AMD EPYC, Intel Xeon).", "search by a learned potential (OrbMol-v2) plus a model of solvation, 4 runs (14 to 15 atoms): 23 to 381 s each on 16 vCPUs (AMD EPYC).", "relaxation of the lowest candidates by B3LYP-D4 in C-PCM water, in PySCF, 2 runs (14 to 15 atoms): 34 to 192 s each on 8 vCPUs (AMD EPYC, Intel Xeon).", "vibrations by B3LYP-D4 in C-PCM water, in PySCF, 2 runs (14 to 15 atoms): 192 to 235 s each on 16 vCPUs (AMD EPYC, Intel Xeon).", "relaxation of the lowest candidates by B3LYP-D4 in C-PCM water, in PySCF, 4 runs (3 to 15 atoms): 17 to 161 s each on 4 vCPUs (AMD EPYC).", "vibrations by B3LYP-D4 in C-PCM water, in PySCF, 4 runs (3 to 15 atoms): 7 to 336 s each on 4 vCPUs (AMD EPYC).", "def2-TZVPD single points in PySCF, in four functionals in SMD water, and in ωB97M-V also in C-PCM and a vacuum, 6 runs (3 to 15 atoms): 18 to 281 s each on 4 vCPUs (AMD EPYC).", "search by a learned potential (OrbMol-v2) plus a model of solvation, 2 runs (3 to 4 atoms): 10 to 60 s each on 4 vCPUs (AMD EPYC).", "ωB97M-V/def2-QZVPPD single point in SMD water, in PySCF, 3 runs (29 atoms): 268 to 452 s each on 32 vCPUs (AMD EPYC, Intel Xeon).", "ωB97M-V/def2-QZVPPD single point in SMD water, in PySCF (14 atoms): 102 s on 8 vCPUs (Intel Xeon).", "ωB97M-V/def2-QZVPPD single point in SMD water, in PySCF (15 atoms): 143 s on 4 vCPUs (AMD EPYC)."]}